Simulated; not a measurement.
{"material": "amorphous Ta₂Ti₂O₉ on GaSb", "family": "amorphous insulators on silicon, germanium and other cubic channels", "design": {"channel": "GaSb", "host": "Ta", "guest": "Ti", "share": 0.5, "nitrogen": 0}, "what": "one cell of amorphous Ta₂Ti₂O₉", "formula": "Ta16Ti16O72", "method": "Quenched from the melt with the learned potential PET-MAD, which also gave the vibrations, and relaxed with its cell in r²SCAN (our DFT code). The gap with vibrations is from one snapshot, so its difference from the gap at rest is noisy. A gap is at Γ. It passes over one filled level for every 20 anions, and up to as many empty ones that are spread over fewer than ten atoms. The optical permittivity is from r²SCAN in VASP.", "check_against_measurements": {"summary": "This method failed its check, against internal photoemission from one group on 12 channels and photoemission from seven groups on silicon. Between channels, a change in the insulator's conduction edge over the channel's valence edge was 0.68 eV off (root mean square), where 0.5 was allowed and predicting no change gives 0.70. A change of insulator was 0.69 eV off for electrons, against 0.64, and 0.87 for holes, against 0.92. Without silica, both were about twice as far off as predicting no change. Against internal photoemission, the conduction edges of insulators other than silica lay 0.5 eV too low on silicon, on average, and 0.5 eV too high on germanium. Barriers for holes were 0.7 eV too high on average, and Al₂O₃'s and HfO₂'s on silicon 0.9 to 2.3 eV too high. Nine of the alloy channels weren't compared, SiGe among them. The channel's gap, which the barrier for electrons subtracts, is unchecked, as are the density, the permittivity and the bonds.", "properties": {}}, "caveats": ["By our own rule, a cell is partly crystallised if its cations' strongest Bragg peak is over half a perfect crystal's. Glassy ones have 0.15 to 0.4 of it, and some lie between.", "The hybrid's gaps of these glasses can miss those of real films by about 2 eV either way. Silica's is 9.9 eV against a measured 8.9 (Afanas'ev and Stesmans, 2000)."], "quench_ps": 14.7, "partly_crystallised": false, "density_g_cm3": 5.23, "optical_permittivity_zz": 4.356, "gap_ev": {"r2scan": 3.572, "hse06": 4.742, "dielectric_dependent_pbe0": 5.316, "dielectric_dependent_pbe0_with_vibrations": 4.947}, "cations": {"Ta": {"anions_around": 5.5, "median_bond_angstrom": 1.925}, "Ti": {"anions_around": 5.0, "median_bond_angstrom": 1.892}}, "largest_force_left_ev_angstrom": 0.069, "structure_from_learned_potential": {"lattice_angstrom": [[11.491, 0.0, 0.0], [0.0, 11.491, 0.0], [0.0, 0.0, 11.491]], "sites_fractional": [["Ta", 0.2954, 0.1704, 0.9338], ["Ta", 0.9646, 0.4914, 0.3772], ["O", 0.3982, 0.699, 0.2421], ["O", 0.9274, 0.5871, 0.5068], ["O", 0.2052, 0.8316, 0.1875], ["O", 0.7028, 0.3502, 0.0034], ["O", 0.6593, 0.261, 0.4919], ["Ti", 0.6573, 0.7474, 0.1451], ["O", 0.0952, 0.4173, 0.2675], ["O", 0.5886, 0.9865, 0.4727], ["Ta", 0.2461, 0.4354, 0.3625], ["O", 0.3445, 0.3407, 0.8849], ["O", 0.5852, 0.8897, 0.201], ["Ti", 0.3771, 0.3873, 0.7338], ["Ta", 0.2057, 0.0441, 0.6749], ["Ta", 0.1021, 0.3384, 0.6323], ["O", 0.8705, 0.3267, 0.8357], ["O", 0.5233, 0.7361, 0.0343], ["O", 0.0321, 0.006, 0.1714], ["O", 0.0418, 0.7774, 0.8443], ["O", 0.6409, 0.1413, 0.2878], ["Ta", 0.9988, 0.384, 0.914], ["Ti", 0.6607, 0.7077, 0.4466], ["O", 0.6384, 0.5493, 0.8892], ["Ti", 0.5956, 0.2216, 0.9802], ["O", 0.3941, 0.544, 0.9955], ["O", 0.0969, 0.3112, 0.7967], ["Ti", 0.9964, 0.3037, 0.2018], ["O", 0.2029, 0.0505, 0.9996], ["O", 0.4426, 0.8898, 0.6261], ["O", 0.8673, 0.2076, 0.2651], ["O", 0.3734, 0.9472, 0.1126], ["O", 0.2369, 0.6634, 0.79], ["O", 0.6863, 0.587, 0.1197], ["Ti", 0.1973, 0.1402, 0.3998], ["O", 0.2947, 0.845, 0.4114], ["Ti", 0.7635, 0.4504, 0.8619], ["Ti", 0.7235, 0.2701, 0.3446], ["O", 0.3162, 0.6977, 0.5733], ["O", 0.2627, 0.0742, 0.2745], ["O", 0.825, 0.9884, 0.2123], ["O", 0.2464, 0.4169, 0.6503], ["Ti", 0.1379, 0.8827, 0.4614], ["Ti", 0.9486, 0.0703, 0.3084], ["O", 0.7352, 0.8164, 0.5293], ["O", 0.7027, 0.7158, 0.2996], ["O", 0.4983, 0.3211, 0.0774], ["Ti", 0.7499, 0.449, 0.1244], ["O", 0.2507, 0.2716, 0.0605], ["O", 0.1482, 0.6164, 0.0901], ["O", 0.0687, 0.1965, 0.3087], ["O", 0.8304, 0.5596, 0.7476], ["O", 0.4759, 0.741, 0.7991], ["Ta", 0.354, 0.6813, 0.4039], ["O", 0.9617, 0.6196, 0.2743], ["Ta", 0.8182, 0.4978, 0.6007], ["Ti", 0.4996, 0.6096, 0.8908], ["O", 0.9477, 0.3843, 0.6277], ["O", 0.6651, 0.096, 0.0464], ["O", 0.8686, 0.4893, 0.9781], ["Ti", 0.6647, 0.0251, 0.1882], ["O", 0.2015, 0.6189, 0.3373], ["O", 0.2714, 0.917, 0.7581], ["Ta", 0.0969, 0.6975, 0.2172], ["O", 0.2773, 0.7601, 0.9799], ["O", 0.0834, 0.5258, 0.8952], ["O", 0.0729, 0.0204, 0.4123], ["O", 0.2822, 0.0344, 0.5202], ["O", 0.5031, 0.7592, 0.4429], ["Ta", 0.3394, 0.7685, 0.7185], ["Ti", 0.1431, 0.6717, 0.9182], ["Ti", 0.2178, 0.9886, 0.1485], ["O", 0.2749, 0.2818, 0.4055], ["O", 0.8423, 0.0441, 0.4413], ["O", 0.6105, 0.2351, 0.8268], ["O", 0.8913, 0.4234, 0.2115], ["O", 0.6709, 0.3774, 0.2482], ["O", 0.4674, 0.2865, 0.6451], ["O", 0.1039, 0.4358, 0.4744], ["O", 0.0671, 0.0576, 0.7693], ["O", 0.7693, 0.8257, 0.0671], ["O", 0.8409, 0.3952, 0.4266], ["Ta", 0.9855, 0.9153, 0.7711], ["Ta", 0.6251, 0.2489, 0.6546], ["Ta", 0.3788, 0.7873, 0.1006], ["O", 0.3201, 0.4374, 0.2155], ["O", 0.7099, 0.3868, 0.6849], ["O", 0.6869, 0.0933, 0.6569], ["O", 0.8553, 0.9309, 0.6789], ["O", 0.2862, 0.1538, 0.7638], ["O", 0.997, 0.7831, 0.1031], ["O", 0.4496, 0.5171, 0.763], ["Ta", 0.9106, 0.9133, 0.0798], ["Ta", 0.3626, 0.3976, 0.0618], ["O", 0.0953, 0.8975, 0.6209], ["O", 0.0159, 0.289, 0.0468], ["Ta", 0.7422, 0.9805, 0.5493], ["O", 0.0581, 0.796, 0.3724], ["Ti", 0.4429, 0.9237, 0.4846], ["O", 0.6884, 0.5715, 0.5219], ["O", 0.372, 0.5177, 0.4341], ["O", 0.4433, 0.133, 0.9642], ["O", 0.1293, 0.1868, 0.5752], ["O", 0.923, 0.9608, 0.9245]]}, "structure_after_r2scan": {"lattice_angstrom": [[11.544, 0.043, -0.057], [0.043, 11.708, 0.113], [-0.057, 0.113, 11.307]], "sites_fractional": [["Ta", 0.2927, 0.1818, 0.932], ["Ta", 0.9682, 0.4893, 0.3751], ["O", 0.3917, 0.699, 0.2432], ["O", 0.9327, 0.5824, 0.5074], ["O", 0.2039, 0.8303, 0.179], ["O", 0.6945, 0.3572, 0.0018], ["O", 0.6617, 0.2669, 0.4892], ["Ti", 0.6567, 0.7533, 0.1447], ["O", 0.0965, 0.4143, 0.2682], ["O", 0.5825, 0.9817, 0.4712], ["Ta", 0.2474, 0.4338, 0.3673], ["O", 0.3576, 0.3435, 0.879], ["O", 0.59, 0.8955, 0.2014], ["Ti", 0.3846, 0.3945, 0.728], ["Ta", 0.2054, 0.0427, 0.6766], ["Ta", 0.1056, 0.3334, 0.6372], ["O", 0.8721, 0.3245, 0.8377], ["O", 0.5218, 0.7364, 0.0391], ["O", 0.0321, 0.0031, 0.1736], ["O", 0.039, 0.7725, 0.8427], ["O", 0.6437, 0.1448, 0.2866], ["Ta", 0.9999, 0.3781, 0.916], ["Ti", 0.6573, 0.7107, 0.4507], ["O", 0.6458, 0.5549, 0.884], ["Ti", 0.5915, 0.2284, 0.9837], ["O", 0.399, 0.5448, 0.9936], ["O", 0.1052, 0.302, 0.8063], ["Ti", 0.9961, 0.3025, 0.2059], ["O", 0.2031, 0.065, 0.0047], ["O", 0.4365, 0.8859, 0.6285], ["O", 0.8696, 0.2088, 0.2703], ["O", 0.3714, 0.9412, 0.1072], ["O", 0.2317, 0.6545, 0.7845], ["O", 0.6951, 0.5938, 0.1193], ["Ti", 0.2004, 0.1392, 0.3996], ["O", 0.2924, 0.8428, 0.409], ["Ti", 0.7648, 0.4493, 0.8579], ["Ti", 0.7245, 0.2711, 0.3409], ["O", 0.3131, 0.7005, 0.5768], ["O", 0.2659, 0.0698, 0.2757], ["O", 0.8261, 0.9945, 0.2114], ["O", 0.2469, 0.4146, 0.6524], ["Ti", 0.138, 0.8809, 0.4602], ["Ti", 0.95, 0.0686, 0.309], ["O", 0.7317, 0.8178, 0.5317], ["O", 0.6995, 0.7183, 0.3021], ["O", 0.4939, 0.3217, 0.0872], ["Ti", 0.7522, 0.4552, 0.121], ["O", 0.2432, 0.2896, 0.0507], ["O", 0.1496, 0.6215, 0.088], ["O", 0.0718, 0.1927, 0.3069], ["O", 0.837, 0.5504, 0.7463], ["O", 0.473, 0.7424, 0.803], ["Ta", 0.3499, 0.6783, 0.4079], ["O", 0.9647, 0.6176, 0.2722], ["Ta", 0.8212, 0.4941, 0.5947], ["Ti", 0.5043, 0.6085, 0.8874], ["O", 0.9543, 0.3814, 0.6337], ["O", 0.6646, 0.1032, 0.0446], ["O", 0.8689, 0.4819, 0.9811], ["Ti", 0.666, 0.0292, 0.1882], ["O", 0.1989, 0.6174, 0.3412], ["O", 0.2671, 0.9139, 0.7623], ["Ta", 0.0967, 0.6995, 0.217], ["O", 0.2775, 0.7582, 0.9671], ["O", 0.0795, 0.5197, 0.8953], ["O", 0.074, 0.0196, 0.4147], ["O", 0.2797, 0.0298, 0.5194], ["O", 0.4989, 0.755, 0.4461], ["Ta", 0.3333, 0.7679, 0.726], ["Ti", 0.1399, 0.6642, 0.9134], ["Ti", 0.2204, 0.9879, 0.1479], ["O", 0.2758, 0.2797, 0.4033], ["O", 0.8396, 0.0395, 0.4405], ["O", 0.6077, 0.2362, 0.8273], ["O", 0.8925, 0.4229, 0.2148], ["O", 0.673, 0.381, 0.2457], ["O", 0.4701, 0.2922, 0.6393], ["O", 0.1059, 0.4313, 0.4764], ["O", 0.0657, 0.0522, 0.765], ["O", 0.7673, 0.833, 0.0668], ["O", 0.8432, 0.3983, 0.4317], ["Ta", 0.9858, 0.911, 0.7671], ["Ta", 0.626, 0.2504, 0.6534], ["Ta", 0.3725, 0.7839, 0.0959], ["O", 0.3194, 0.4417, 0.2178], ["O", 0.7133, 0.384, 0.6842], ["O", 0.6833, 0.0951, 0.652], ["O", 0.8518, 0.9301, 0.6798], ["O", 0.2898, 0.1473, 0.763], ["O", 0.9916, 0.7844, 0.1072], ["O", 0.4541, 0.5243, 0.7567], ["Ta", 0.9099, 0.9153, 0.0807], ["Ta", 0.3627, 0.4023, 0.0635], ["O", 0.094, 0.8927, 0.6205], ["O", 0.01, 0.2808, 0.0503], ["Ta", 0.7376, 0.9796, 0.549], ["O", 0.0576, 0.7991, 0.3669], ["Ti", 0.4382, 0.9184, 0.4839], ["O", 0.6912, 0.5748, 0.5245], ["O", 0.3702, 0.5167, 0.4408], ["O", 0.4373, 0.1418, 0.9725], ["O", 0.1324, 0.1859, 0.5755], ["O", 0.9283, 0.9588, 0.923]]}, "run_times": ["r²SCAN and HSE06 on the channel's crystal in our DFT code (8 atoms): 64 s on 16 vCPUs (AMD EPYC).", "melt, quench and vibrations of the glass with PET-MAD, 6 runs (104 atoms): 1,567 to 2,513 s each on 4 vCPUs (AMD EPYC).", "r²SCAN relaxation of the glass in our DFT code, 6 runs (104 atoms): 155 to 322 s each on 16 vCPUs (AMD EPYC, Intel Xeon).", "levels of the glass in our DFT code, once with HSE06 and twice with dielectric-dependent PBE0, 6 runs (104 atoms): 269 to 443 s each on 16 vCPUs (AMD EPYC, Intel Xeon).", "melt and quench of the insulator on the channel with PET-MAD, 10 runs (256 atoms): 718 to 1,366 s each on 16 vCPUs (AMD EPYC, Intel Xeon).", "r²SCAN relaxation of the stack in our DFT code, 10 runs (256 atoms): 258 to 1,908 s each on 16 vCPUs (AMD EPYC, Intel Xeon)."]}